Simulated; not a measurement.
{"formula": "Sc2In3", "space_group": "P4/m", "property": "magnetic moments under pressure", "method": {"name": "r²SCAN, from cells of slightly less and more volume with the shape and atoms relaxed, at 0 K", "program": "dft", "known_error": "In our tests of r²SCAN on three strongly magnetic metals, the net moment's fall with pressure was within 12% of the measured one in two of them, but three times too small in YFe₂, and in 29 crystals whose d ln m/d ln V was 1 or more, another meta-GGA found no magnetic order in half, and typically differed by a factor of two in the rest."}, "caution": "Some of these results are doubtful; see the notes after them.", "values": {"log_moment_slope_with_log_volume": null, "hydrostatic_bulk_modulus_GPa": 68.7}, "structure": {"cell": {"a": 7.149, "c": 4.421}, "sites": [["Sc", "4j", 0.1967, 0.3762, 0], ["In", "1a", 0, 0, 0], ["In", "1d", 0.5, 0.5, 0.5], ["In", "4k", 0.104, 0.6841, 0.5]], "relaxed_in": "r²SCAN", "starting_structure": "a calculated one, made by putting other elements into a structure from the Materials Project or the Crystallography Open Database and relaxing it with the learned potential PET-OMat"}, "ground_state": {"method": "r²SCAN", "program": "dft", "energy_above_hull_meV_per_atom": 19, "magnetic_order": "ferromagnetic", "kind_of_order_is_decided_in_this_method": false}, "notes_on_the_results": {"notes": ["With 2% less and more volume (steps of 0.02 in ln V), and the shape and atoms relaxed, in the same magnetic order, the pressure changes by +1.43 and −1.31 GPa, which is a bulk modulus of 68.7 GPa. Each 1% of volume changes a by 0.34% and c by 0.31%.", "The integral of the spin density's size, which is 0.08 μB per atom, changes by +3.16% when squeezed and by −1.27% when stretched. Those make no single slope, as where the spin state changes. The squeezed side alone gives a d ln m/d ln V of −1.58 and the stretched side −0.64, and neither counts as a result.", "The remaining notes are on the crystal's structure and ground state.", "The magnetic order is undecided, since the lowest states are too close to rank with confidence. DFT often gives a metal weak moments that the real one lacks, so this one's may not be real."]}, "run_times": {"this_property": ["r²SCAN relaxation in a fixed cell, 5 runs (10 atoms, 400 k-points, spin-polarised): from 22 s (2 steps) to 40 s (3 steps) on 16 vCPUs, summing to 2.5 min."]}}